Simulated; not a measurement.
{"formula": "LiEu4(CN2)3I3", "space_group": "P6_3/mmc", "property": "surface energy and band edges", "of": {"face": "(1 1 -2 2)", "termination": "half a plane of Eu, with half a plane of I at 0.09 Å, half a plane of N at 0.26 Å, half a plane of LiC at 0.40 Å, half a plane of N at 0.54 Å, half a plane of I at 0.71 Å, half a plane of Eu at 0.80 Å and N at 1.13 Å beneath it as cut"}, "method": {"name": "r²SCAN on a slab", "program": "our DFT code", "known_error": "Magnets with a gap are untested, and on ten faces of other crystals ionisation energies were on average 0.8 eV too low in r²SCAN and 0.4 eV off in HSE06, and up to 1.7 and 1.1 too low."}, "notes": ["The slab was started in the crystal's magnetic order, and no other was tried at the face.", "The moments are sizes, for each element's outermost atoms, however deep those lie. Each is within a sphere whose radius is about 0.4 of its atom's shortest bond, so a change in that bond at the face changes the value by that alone.", "The cut isn't flat, but goes round some atoms.", "The slab's atoms weren't shaken in DFT, so any distortion that orders the orbitals at the face may have been missed. In our tests with a U on six faces whose ions have a choice of orbitals, shaking lowered two surface energies, by 12 and 23%.", "The slab is bare and stoichiometric. A learned potential (PET-OMat) chose its cut and starting positions, from which r²SCAN relaxed it, with its middle held. A reconstruction may have been missed.", "The remaining notes are on the crystal's structure and ground state.", "r²SCAN can make the volume of a compound of divalent Eu 5% too small.", "r²SCAN puts europium's filled 4f states too high, so the real gap may be much wider than r²SCAN's.", "The ground state's band edges weren't searched for again with spin–orbit coupling, so its gap with that may be too wide. The ground state's two gaps alone don't show whether spin–orbit coupling has inverted the bands.", "With spin–orbit coupling a gap in r²SCAN is usually too narrow, unless the bands are inverted, so it needn't be nearer the real one than the gap without.", "r²SCAN can choose the wrong magnetic order, or give one to a crystal that really has none."], "caution": "Some of these results are doubtful; see the notes after them.", "structure": {"cell": {"a": 10.698, "c": 6.769}, "sites": [["Li", "2a", 0, 0, 0], ["Eu", "2c", "1/3", "2/3", 0.25], ["Eu", "6h", 0.7868, 0.5736, 0.25], ["C", "6g", 0.5, 0, 0], ["N", "12k", 0.4342, 0.8684, 0.5241], ["I", "6h", 0.1309, 0.2618, 0.25]], "relaxed_in": "r²SCAN", "starting_structure": "a measured one from the Crystallography Open Database", "slab": {"atoms": 204, "thickness_A": 17.2, "surface_cell": {"a": 12.66, "b": 18.53, "gamma": 90.0}}}, "values": {"surface_energy_J_per_m2": 0.51, "ionisation_energy_eV": 2.61, "electron_affinity_eV": 2.14, "gap_at_face_eV": 0.47, "tensile_surface_stress_averaged_over_directions_N_per_m": -0.1, "outer_atoms_move_out_from_slab_middle_A": {"Eu": -0.32}, "moment_within_spheres_of_topmost_atoms_μB": {"Eu": 6.71}, "their_moment_within_spheres_in_the_crystal_μB": {"Eu": 6.77}}, "ground_state": {"method": "r²SCAN", "program": "our DFT code", "energy_above_hull_meV_per_atom": 0, "magnetic_order": "ferromagnetic"}, "notes_on_the_results": {"notes": ["Those differ slightly, which adds to the error of any difference between the runs, and can by itself fail a check.", "Relaxing moves I atoms by up to 2.8 Å, so the values are of a face that has rearranged, and may no longer end as it was cut.", "HSE06 wasn't run on this slab, and so gives no band edges, but it gives the crystal a gap of 2.23 eV. With divalent europium this gap depends on the code: VASP's is usually about 0.3 eV narrower than our DFT code's.", "The surface stress isn't converged with thickness: a thinner slab gives 0.2 N/m.", "The cut breaks 7.7 Eu–N (2.57 to 2.63 Å), 6.8 Eu–I (3.45 to 3.71 Å) and 2.6 Li–I (2.96 Å) bonds per nm², besides 0.9 Eu–I (3.75 Å) contacts, for the two new faces together.", "The values leave out spin–orbit coupling, which takes the crystal's gap from 0.47 to 0.27 eV, and can move both band edges. If it inverts the bands, the real face may have states that cross the gap."]}, "run_times": {"this_property": ["The learned potential PET-OMat, first guess at the structure, which DFT may not use (34 atoms): 7 s on 4 vCPUs (AMD EPYC).", "The learned potential PET-OMat, screening and relaxations of candidate slabs, 7 runs: from 13 s (at most 96 atoms) to 11 min (at most 200 atoms, 7 faces) on 16 vCPUs, summing to 28 min.", "Our DFT code, r²SCAN single point, 20 runs (spin-polarised): from 33 s (34 atoms, 81 k-points) to 14 min (68 atoms, 48 k-points, cell with vacuum) on 16 vCPUs, summing to 1.8 h.", "Our DFT code, r²SCAN single point, 9 runs (spin-polarised, cell with vacuum): from 12 min (102 atoms, 25 k-points) to 44 min (170 atoms, 25 k-points) on 32 vCPUs, summing to 3.8 h.", "Our DFT code, r²SCAN single point, with its SCF unconverged (102 atoms, 15 k-points, spin-polarised, cell with vacuum): 2.1 h on 16 vCPUs (AMD EPYC).", "Our DFT code, r²SCAN single point (102 atoms, 15 k-points, spin-polarised, cell with vacuum): 6.8 h on 32 vCPUs (Intel Xeon).", "Our DFT code, r²SCAN relaxation in a fixed cell, 7 runs (spin-polarised, cell with vacuum): from 3.5 min (68 atoms, 12 k-points, 6 steps) to 14 min (102 atoms, 9 k-points, 5 steps) on 16 vCPUs, summing to 64 min.", "Our DFT code, r²SCAN relaxation in a fixed cell, 4 runs (spin-polarised, cell with vacuum): from 7.5 min (204 atoms, 4 k-points, 7 steps) to 37 min (170 atoms, 9 k-points, 6 steps) on 32 vCPUs, summing to 75 min.", "Our DFT code, r²SCAN single point with band energies, 2 runs (spin-polarised): 28 s (34 atoms, 45 k-points, bands at 1 k-point) and 9.6 min (102 atoms, 48 k-points, bands at 14 k-points, cell with vacuum) on 16 vCPUs (AMD EPYC).", "Our DFT code, r²SCAN single point with band energies (34 atoms, 12 k-points, bands at 1 k-point, spin-polarised): 32 s on 4 vCPUs (Intel Xeon).", "Our DFT code, r²SCAN single point with band energies, 2 runs (spin-polarised, cell with vacuum): 28 min (204 atoms, 6 k-points, bands at 9 k-points) and 77 min (170 atoms, 25 k-points, bands at 14 k-points) on 32 vCPUs.", "Our DFT code, HSE06 single point, 2 runs (spin-polarised): 51 s (34 atoms, 12 k-points) and 10 min (68 atoms, 6 k-points, cell with vacuum) on 16 vCPUs (AMD EPYC).", "Our DFT code, HSE06 single point (102 atoms, 4 k-points, spin-polarised, cell with vacuum): 21 min on 32 vCPUs (Intel Xeon).", "Our DFT code, HSE06 single point, with its SCF unconverged, 2 runs (102 atoms, 4 k-points, spin-polarised, cell with vacuum): 2.1 to 3.8 h each on 32 vCPUs.", "Together these used 731 vCPU-hours.", "These runs were for 6 cuts of its faces together."]}}